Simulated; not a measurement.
{"formula": "TaCrP", "space_group": "P-62m", "property": "orbital make-up of the electronic states", "method": {"name": "r²SCAN, with Löwdin's projections of the states", "program": "our DFT code", "known_error": "In our tests on 61 crystals, our DFT code and VASP agreed within 0.05 eV on a centre and 1 point on a share nine times in ten, but another choice of orbitals often changes a share by 10 to 60% of itself, and typically moves a centre by 0.1 eV, or by 0.3 for an early metal's d and 0.7 for a metal's p."}, "notes": ["Our DFT code projects the states on free atoms' orbitals, made orthogonal by Löwdin's method, and our own script averages over energy, so counts and shares are approximate.", "A shell's centre is the mean energy of the middle 80% of its filled states, over all its element's atoms, and its marks are the means around their 10% and 90% points. Its count includes its share of the bonds, so a formally empty shell has one too.", "Energies are from the Fermi level, and states are counted down to −17 eV. A shell may have gaps between its marks, so its centre is a mean and needn't be a level. Weight in a distant band can pull a mark far out, and the centre too.", "Densities of states are of both spins, and are converged to about 5%, except beside narrow peaks and in dips. Those at the Fermi level are averaged over about 0.1 eV, so beside a steep edge they take in its tail.", "The rest of the states lies in shells that aren't named, such as most elements' outer s, or in no orbital, as between the atoms. Most metals' empty p shells aren't projected on, so their neighbours' counts and shares take in part of that weight.", "These states are calculated without spin–orbit coupling, which would split Ta 5d.", "The remaining notes are on the crystal's structure and ground state.", "r²SCAN puts the magnetic metals Cr, Fe and Co too low in energy beside many of their compounds, so one that has been made can seem unstable, most of all where that element is among its competing phases.", "r²SCAN can give a metal moments that are too large, or that the real one lacks, and can choose the wrong order."], "caution": "The crystal's structure or ground state is in some doubt; see the notes after the results.", "structure": {"cell": {"a": 6.333, "c": 3.474}, "sites": [["Ta", "3f", 0.4107, 0, 0], ["Cr", "3g", 0.7535, 0, 0.5], ["P", "1a", 0, 0, 0], ["P", "2d", "1/3", "2/3", 0.5]], "relaxed_in": "r²SCAN", "starting_structure": "a calculated one from the Open Quantum Materials Database"}, "values": {"filled_shells": {"Ta 5d": {"electrons_per_atom": 4.2, "centre_eV": -3.4, "lower_mark_eV": -8.1, "upper_mark_eV": -0.8}, "Cr 3d": {"electrons_per_atom": 5.3, "centre_eV": -2.16, "lower_mark_eV": -5.8, "upper_mark_eV": -0.5}, "P 3p": {"electrons_per_atom": 3.6, "centre_eV": -5.64, "lower_mark_eV": -7.5, "upper_mark_eV": -3.3}}, "states_at_the_fermi_level_per_eV_per_atom": 0.48, "mean_states_per_eV_per_atom_in_ranges_from_the_fermi_level": {"−1.5 to 0 eV": 0.76, "−0.3 to 0 eV": 0.52, "0 to 0.3 eV": 0.45, "0 to 1.5 eV": 0.61}, "shares_at_the_fermi_level_percent": {"Cr 3d": 57, "Ta 5d": 31, "P 3p": 5, "the rest": 7}, "states_at_the_fermi_level_per_eV_per_atom_of_its_element": {"Ta 5d": 0.45, "Cr 3d": 0.83, "P 3p": 0.071}}, "ground_state": {"method": "r²SCAN", "program": "our DFT code", "energy_above_hull_meV_per_atom": 24, "magnetic_order": "antiferromagnetic"}, "notes_on_the_results": {"notes": ["Within 1.5 eV of the Fermi level the density of states, per eV and atom and averaged over about 0.1 eV, is highest (1.19) at −0.85 eV. It stays above half of that from −1.33 to −0.28 eV. Within 1.5 eV of the Fermi level it is lowest (0.27) at the lower end of that range.", "The remaining notes are on the crystal's structure and ground state.", "The crystal lies 24 meV per atom above another structure of this formula, one from the Materials Project in space group Pnma.", "In its magnetic order, a distortion strains the crystal by up to 0.2% and shifts atoms by up to 0.02 Å, which is averaged out in the structure that is given."]}, "run_times": {"this_property": ["Our DFT code, r²SCAN single point with density of states (18 atoms, 240 k-points, 1,254-point k-mesh for the density of states, spin-polarised): 3.5 min on 16 vCPUs (AMD EPYC)."]}}